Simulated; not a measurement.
{"formula": "Ba2La2Bi2P", "space_group": "I4/mmm", "property": "electric field gradients and quadrupole couplings", "method": {"name": "r²SCAN+rVV10", "program": "dft", "known_error": "In our tests on 74 crystals, 83 quadrupole couplings of various elements lay typically 10% from the measured ones, and within 25% four times in five, though small ones can be far off."}, "notes": ["The gradients are for atoms at rest. Vzz is the tensor's principal value of largest size. A coupling is the size of eQVzz/h, for the isotope's tabulated quadrupole moment Q (Stone, IAEA, INDC(NDS)-0833, 2021, and for Bi arXiv:2503.19488). The gradients are calculated with harder PAW data than usual, which can change the gradients at elements other than Bi by about a tenth.", "Spin–orbit coupling is left out, which can move the gradients at and beside Bi. In our tests it moved some heavy elements' by next to nothing, and Bi's in Bi₂Se₃ by over half."], "caution": "Some of these results are doubtful; see the notes after them.", "structure": {"cell": {"a": 5.548, "c": 18.037}, "sites": [["Ba", "4e", 0, 0, 0.1755], ["La", "4c", 0, 0.5, 0], ["Bi", "4e", 0, 0, 0.3741], ["P", "2a", 0, 0, 0]], "relaxed_in": "r²SCAN+rVV10", "starting_structure": "a calculated one from the Alexandria database"}, "values": {"sites": {"Ba": {"Vzz_1e21_V_per_m2": -12.8, "asymmetry": 0.0, "isotope": "137Ba", "quadrupole_coupling_size_MHz": 73.2, "highest_NQR_line_MHz": 36.6}, "La": {"Vzz_1e21_V_per_m2": -29.1, "asymmetry": 0.27, "isotope": "139La", "quadrupole_coupling_size_MHz": 145, "highest_NQR_line_MHz": 30.8}, "Bi": {"Vzz_1e21_V_per_m2": -19.9, "asymmetry": 0.0, "Vzz_axis": "along c (towards a neighbouring Ba)", "isotope": "209Bi", "quadrupole_coupling_size_MHz": 203, "highest_NQR_line_MHz": 33.9}, "P": {"Vzz_1e21_V_per_m2": 4.17, "asymmetry": 0.0}}}, "ground_state": {"method": "r²SCAN+rVV10", "program": "dft", "energy_above_hull_meV_per_atom": 121, "magnetic_order": "none"}, "notes_on_the_results": {"notes": ["By Löwdin's projections, Bi's p orbital along the axis of Vzz holds 1.35 electrons, and the two across it 1.31 each on average. These counts move charge from anions to cations, so they compare only between sites with like neighbours, and to about 0.03 electron. In our tests an imbalance of under 0.2 electron followed the gradient poorly.", "At Ba, La and P, a coarser mesh of k-points may change the gradient by up to a quarter, or by 0.04 × 10²¹ V/m² where it is small."]}, "run_times": {"this_property": ["r²SCAN+rVV10 single point with electric field gradients, 2 runs (7 atoms, 800 eV cutoff): 34 s (800 k-points) and 36 s (1,728 k-points) on 16 vCPUs (AMD EPYC).", "r²SCAN+rVV10 single point (7 atoms, 392 k-points): 43 s on 4 vCPUs (Intel Xeon).", "Together these used 22 vCPU-minutes."]}}